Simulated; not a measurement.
{"formula": "CdIn6Br8", "space_group": "R-3", "property": "electric field gradients and quadrupole couplings", "method": {"name": "r²SCAN+rVV10", "program": "dft", "known_error": "In our tests on 74 crystals, 83 quadrupole couplings of various elements lay typically 10% from the measured ones, and within 25% four times in five, though small ones can be far off."}, "notes": ["The gradients are for atoms at rest. Vzz is the tensor's principal value of largest size. A coupling is the size of eQVzz/h, for the isotope's tabulated quadrupole moment Q (Stone, IAEA, INDC(NDS)-0833, 2021). A site's number counts its element's sites in the structure's order.", "Spin–orbit coupling is left out, which can move the gradients at and beside In. In our tests it moved some heavy elements' by next to nothing, and Bi's in Bi₂Se₃ by over half.", "The remaining notes are on the crystal's structure and ground state.", "The gap of a halide in r²SCAN+rVV10 is typically 25 to 35% too narrow, by our tests."], "caution": "The crystal's structure or ground state is in some doubt; see the notes after the results.", "structure": {"cell": {"a": 9.751, "c": 18.349}, "sites": [["Cd", "3a", 0, 0, 0], ["In", "18f", 0.0145, 0.397, 0.9208], ["Br", "6c", 0, 0, 0.3006], ["Br", "18f", -0.0148, 0.2264, 0.0851]], "relaxed_in": "r²SCAN+rVV10", "starting_structure": "a calculated one from the Alexandria database"}, "values": {"sites": {"Cd": {"Vzz_1e21_V_per_m2": 0.33, "asymmetry": 0.0}, "In": {"Vzz_1e21_V_per_m2": -3.97, "asymmetry": 0.48, "isotope": "115In", "quadrupole_coupling_size_MHz": 74.2, "highest_NQR_line_MHz": 12.1}, "Br1": {"Vzz_1e21_V_per_m2": -8.37, "asymmetry": 0.0, "Vzz_axis": "along c", "isotope": "79Br", "quadrupole_coupling_size_MHz": 62.5, "highest_NQR_line_MHz": 31.3}, "Br2": {"Vzz_1e21_V_per_m2": 10.3, "asymmetry": 0.53, "Vzz_axis": "at 12° to its shortest bond (to Cd)", "isotope": "79Br", "quadrupole_coupling_size_MHz": 76.9, "highest_NQR_line_MHz": 40.2}}}, "ground_state": {"method": "r²SCAN+rVV10", "program": "dft", "energy_above_hull_meV_per_atom": 45, "magnetic_order": "none"}, "notes_on_the_results": {"notes": ["By Löwdin's projections, Br1's p orbital along the axis of Vzz holds 1.86 electrons, and the two across it 1.74 each on average; Br2's p orbital along the axis of Vzz holds 1.79 electrons, and the two across it 1.82 each on average. These counts move charge from anions to cations, so they compare only between sites with like neighbours, and to about 0.03 electron. In our tests an imbalance of under 0.2 electron followed the gradient poorly.", "The remaining notes are on the crystal's structure and ground state.", "The crystal's relaxation moved far from the starting structure."]}, "run_times": {"this_property": ["r²SCAN+rVV10 single point with electric field gradients (15 atoms, 80 k-points): 8 s on 16 vCPUs (AMD EPYC).", "r²SCAN+rVV10 single point (15 atoms, 80 k-points): 22 s on 16 vCPUs (Intel Xeon).", "Together these used 8.0 vCPU-minutes."]}}